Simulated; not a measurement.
{"formula": "Sr2GaGeN", "space_group": "P2_1/m", "property": "lattice thermal conductivity", "of": {"temperature_K": 300}, "method": {"name": "the phonons' Boltzmann equation with three-phonon, four-phonon and isotope scattering, and wave-like tunnelling between branches, on forces from r²SCAN", "program": "The DFT code, phono3py 4.13 and FourPhonon 1.3, with our own scripts for the force constants", "known_error": "In our test of r²SCAN near 300 K on 44 crystals that are bonded in three dimensions, it lay typically 13% above single crystals' measured values and 50% above polycrystals', and one in ten was off by a factor of 2."}, "notes": ["The crystal is taken as perfectly ordered, and any mixing of its elements on one kind of site, as in a solid solution, would usually lower the conductivity, and greatly if their masses differ widely.", "The conductivity is a mean over directions, for the perfect lattice as it is at 0 K, whether or not that survives to this temperature.", "The force constants were fitted to the forces in 142 randomly displaced supercells, without the long-range forces of Born charges, for which the crystal's gap in r²SCAN is too narrow.", "The strongest bonds set the cubic forces' share, which says little of a loosely held atom.", "The carriers' medians are weighted by the heat that each mode carries, and that of the free path needn't be the product of the other two. These medians follow whichever modes still carry the heat, so more scattering can raise them.", "The carriers' speed along a direction is only its part that way, and the figures that name no direction are of the mean.", "Branches are counted from the lowest at each wavevector.", "The phonons' mesh has 945 wavevectors, and a listed mode's share of the heat is that of all its equivalent wavevectors together. The modes nearest Γ also stand for the longer waves that the mesh misses, so their shares, and those of the lowest frequencies, depend on the mesh.", "Tunnelling between branches is in the conductivity, and is left out of the shares of the heat and of the medians.", "The grains' walls are taken to scatter every phonon. The values by axis within one grain have the bulk crystal's tunnelling.", "An element's sites are numbered in the order in which the structure lists them.", "Wavevectors q are in the reciprocal axes of the conventional cell."], "caution": "The crystal's structure or ground state is in some doubt; see the notes after the results.", "values": {"conductivity_W_per_m_K": 3.9, "conductivity_by_axis_W_per_m_K": {"a": 3.4, "b": 5.5, "c": 2.5}, "principal_conductivities_W_per_m_K": [2.4, 3.7, 5.5], "isotopically_pure_conductivity_W_per_m_K": 3.9, "conductivity_in_100_nm_grains_W_per_m_K": 2.7, "conductivity_by_axis_within_one_100_nm_grain_W_per_m_K": {"a": 2.3, "b": 4.1, "c": 1.6}, "frequency_below_which_heat_is_carried_in_100_nm_grains_cm-1": {"50%": 66, "90%": 120}, "percent_of_heat_by_the_lowest_three_branches_in_100_nm_grains": 63, "lattice_thermal_diffusivity_mm2_per_s": 2.4, "isochoric_heat_capacity_MJ_per_m3_K": 1.63, "heat_carriers": {"median_free_path_nm": 31, "median_speed_km_per_s": 2.4, "median_lifetime_ps": 12, "percent_of_heat_capacity_that_carries_half_the_heat": 1.4}, "heat_carriers_along_the_best_direction": {"median_speed_km_per_s": 1.7, "median_lifetime_ps": 11, "percent_of_heat_capacity_that_carries_half_the_heat": 1.7}, "heat_carriers_along_the_worst_direction": {"median_speed_km_per_s": 1.7, "median_lifetime_ps": 16, "percent_of_heat_capacity_that_carries_half_the_heat": 0.43}, "frequency_below_which_heat_is_carried_cm-1": {"50%": 55, "90%": 106}, "percent_of_heat_by_frequency_cm-1": {"0 to 20": 7, "20 to 40": 28, "40 to 60": 22, "60 to 80": 21, "80 to 100": 11, "100 to 120": 5, "120 to 140": 2, "over 140": 5}, "percent_of_heat_by_branch": {"1": 21, "2": 27, "3": 25, "4": 7, "5": 5, "6": 3, "7 to 30": 13}, "modes_that_carry_the_most_heat": [{"branch": 3, "at": "q = (0, 1/15, 0)", "equivalent_wavevectors": 2, "frequency_cm-1": 29, "speed_km_per_s": 5.1, "lifetime_ps": 54, "percent_of_heat": 2.6}, {"branch": 3, "at": "q = (0, 0, 1/7)", "equivalent_wavevectors": 2, "frequency_cm-1": 25, "speed_km_per_s": 4.5, "lifetime_ps": 59, "percent_of_heat": 2.2}, {"branch": 2, "at": "q = (0, 1/15, 1/7)", "equivalent_wavevectors": 4, "frequency_cm-1": 24, "speed_km_per_s": 2.9, "lifetime_ps": 71, "percent_of_heat": 1.9}, {"branch": 3, "at": "q = (1/9, 1/15, 0)", "equivalent_wavevectors": 4, "frequency_cm-1": 38, "speed_km_per_s": 4.7, "lifetime_ps": 27, "percent_of_heat": 1.9}, {"branch": 1, "at": "q = (1/9, 0, 0)", "equivalent_wavevectors": 2, "frequency_cm-1": 15, "speed_km_per_s": 2.7, "lifetime_ps": 120, "percent_of_heat": 1.6}, {"branch": 3, "at": "q = (1/9, 0, 0)", "equivalent_wavevectors": 2, "frequency_cm-1": 27, "speed_km_per_s": 4.7, "lifetime_ps": 38, "percent_of_heat": 1.5}, {"branch": 3, "at": "q = (1/9, 0, −1/7)", "equivalent_wavevectors": 2, "frequency_cm-1": 28, "speed_km_per_s": 4.3, "lifetime_ps": 43, "percent_of_heat": 1.5}, {"branch": 2, "at": "q = (1/9, 1/15, −1/7)", "equivalent_wavevectors": 4, "frequency_cm-1": 25, "speed_km_per_s": 2.8, "lifetime_ps": 50, "percent_of_heat": 1.2}], "heat_capacity_weighted_anharmonic_linewidth_percent_of_frequency": 1.8, "cubic_forces_at_classical_thermal_displacements_percent_of_harmonic": 19, "four_phonon_percent_of_heat_carrying_phonons_scattering": 7, "tunnelling_percent_of_conductivity": 3}, "structure": {"cell": {"a": 6.915, "b": 4.065, "c": 8.772, "beta": 108.63}, "sites": [["Sr", "2e", 0.1871, 0.25, 0.3776], ["Sr", "2e", 0.2016, 0.25, 0.9661], ["Ga", "2e", 0.5351, 0.25, 0.7533], ["Ge", "2e", 0.6747, 0.25, 0.2987], ["N", "2e", 0.8224, 0.25, 0.8293]], "relaxed_in": "r²SCAN", "starting_structure": "a calculated one from the Materials Project"}, "ground_state": {"method": "r²SCAN", "program": "dft", "energy_above_hull_meV_per_atom": 0, "magnetic_order": "none"}, "notes_on_the_results": {"notes": ["The direction of the lowest principal value lies 12° from c.", "The conductivity would be 9% higher without four-phonon scattering, and 2% lower in the relaxation-time approximation.", "Our own correction for the longest sound waves, which phono3py's mesh samples poorly, gives 10% of the conductivity.", "Tunnelling isn't calculated again for the mean values without four-phonon scattering, with one isotope of each element and in grains, but is held at 0.12 W/(m K).", "By the fitted force constants, the lowest optical mode at Γ is 68 cm⁻¹, with 47% of its kinetic energy on Sr (37% on Sr1), 38% on Ga and 14% on Ge; and the lowest mode of the waves that double the cell, at q = (0, 0, 1/2), is 42 cm⁻¹, moving the atoms mostly along a, with 49% of its kinetic energy on Sr (34% on Sr2 and 15% on Sr1), 26% on Ga and 21% on Ge.", "A separate calculation of its harmonic spectrum, by frozen waves, found no imaginary mode at its own wavevectors.", "The remaining notes are on the crystal's structure and ground state.", "In r²SCAN, a gap as narrow as this crystal's is often half the real one, or less."]}, "run_times": {"this_property": ["Drawing of randomly displaced supercells: 2 s on 4 vCPUs (Intel Xeon).", "r²SCAN single point, 146 runs: from 16 s (30 atoms, 24 k-points) to 72 s (50 atoms, 40 k-points) on 16 vCPUs (AMD EPYC), summing to 70 min.", "phono3py and FourPhonon, phonon Boltzmann transport with three-phonon scattering and randomly sampled four-phonon processes, after a fit of force constants to given forces (10 atoms, 945 three-phonon q-points): 5.4 min on 16 vCPUs (Intel Xeon).", "Together these used 20 vCPU-hours."]}}